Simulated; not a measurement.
{"title": "the first reaction of F• near the C–Si back bond of (*Si)₃CF, on 4H-SiC(000-1), with one F on each top C atom", "sort": "an etchant's first reaction at a bond", "process": "chemical etching, by neutral molecules or atoms in a vacuum, with no ions, light or solvent", "equation": "the surface + F(g) → F (on its neighbour Si82), with the surface's C70–Si82 parted", "notation": "A star marks an atom that is bound to the rest of the solid, a dot a dangling bond, and (g) one molecule or atom in the gas.", "surface": "4H-SiC(000-1), with one F on each top C atom. It was made from the H-ended face, with F in place of each H.", "molecules": ["F, fluorine atom"], "method": {"slab": "The slab was cut from the bulk crystal, with 4 bilayers and an H-capped back. The lowest bilayer and its H are held. For this record DFT relaxed all but the 36 held atoms of the slab's 120 (Si₄₈C₄₈H₁₂F₁₂), in a periodic cell of 10.65 by 10.65 Å at 120° (0.98 nm²) that is 25 Å high.", "dft": "Plane-wave PAW DFT, with a cutoff of 570 eV (around which the plane waves fade out), the Γ point alone, Gaussian smearing of 0.01 eV and a dipole correction. Each gas is one molecule in a box, at the same cutoff. Structures were converged on r²SCAN+rVV10's own forces, to 0.03 eV/Å unless a doubt says otherwise, by our optimiser, in which a learned potential only chooses the next point. Each energy is then a single point with a search for lower electronic states, magnetic ones included. The values in HSE06-D3(BJ), rev-vdW-DF2 and RPBE are such single points on r²SCAN+rVV10's structures, and not those methods' own minima or saddles. RPBE has no dispersion term, so can put a state that dispersion binds, as it does a large adsorbed molecule, far too high.", "search": "Paths were searched with the potential PET-MAD (PET-MAD-S 1.6, learned from r²SCAN without spin), with D3(BJ) added. From 4 choices of reacting atoms it relaxed 80 poses with the bonds half made, tried to climb from 2 of them to saddles, and drove the bonds from 10 other starts, and found 5 paths, repeats included. The choices were of these sorts: at the reacting atom; at its neighbour. 3 of the lowest paths were then tried in DFT. The record gives one that runs downhill from the gas if there is one, and otherwise the lowest, preferring those without side reactions. Each saddle has a negative curvature in DFT, and was followed down on both sides. A lower path, or another reaction altogether, may exist. Any barrier between the gas and the path's start wasn't searched for in DFT. Beside those counts, a second search from 22 new starts, with another learned potential, offered DFT two further paths. Paths that begin after some other reaction were refused. That was so for 4 of the first search's tries, so another reaction may come first.", "clusters": "A value “on a cluster” is the slab's in HSE06-D3(BJ), plus the named method's less HSE06-D3(BJ)'s on C4H18FSi4, which is cut from each structure around the reacting atoms, with H on its 18 cut bonds. A gas is its own cluster. Those runs are the DFT code's, all-electron and scalar-relativistic, with the functionals in x2c-TZVPPall with added diffuse functions, and with no counterpoise correction. CCSD(T) is on restricted Hartree–Fock orbitals, with a frozen core and frozen natural orbitals, in x2c-TZVPPall, and MP2 adds the step to x2c-QZVPPall with diffuse functions, without extrapolating. Whatever the cluster leaves out, such as most of a molecule's binding by dispersion, stays the hybrid's.", "zero_point_terms": "They are harmonic, from the vibrations of 6 atoms at and around the reacting bonds, with all the others held.", "warnings": "The optimiser's points go through the program's interface for dynamics, which can warn of a trajectory's energy whenever the search jumps to an unrelated structure. A real change of electronic state at a given structure shows against its single point, and is then listed as a doubt."}, "known_errors": ["For five abstractions of H from silanes and germane by H or Br atoms in the gas, whose measured activation energies are 0.03 to 0.22 eV, r²SCAN+rVV10 and HSE06-D3(BJ) gave no barrier, and CCSD(T) on r²SCAN+rVV10's paths was 67% too low, so all missed our mark. The highest step of one atom's removal didn't predict the measured activation energies of eight whole etches of Si and SiO₂, and missed our mark. Three of those, all by halogens or their atoms, had a stage for which no path to a stable product was found, and the other five were off by 0.8 eV on average (about 80%).", "In a random 44 steps with a whole barrier, a harder search from another seed moved that by a mean 0.04 eV (3%), and lowered no highest saddle by over 0.05 eV, but in two it found only a barrier 0.3 or 0.5 eV (5 or 48%) higher. Of eight with a partial or stray path, it lowered one by 1.05 eV (75% of those barriers' mean). Of 11 with no barrier, it gave a saddle in one. ", "Energies are electronic ones, extrapolated to no smearing, with no zero-point, thermal or entropy terms and no spin–orbit coupling. They hold for this slab and coverage, and the slab's size wasn't varied for this case.", "Only this bond was searched, so the etchant may react more easily at another. "], "doubts": ["Semilocal DFT spreads an unpaired electron too widely, which usually lowers a radical's barriers, and can remove them.", "Some of these results are doubtful; see the notes after them."], "reacting_bonds": {"mechanism_searched": "A search for the cleavage of just this bond found no path from the whole etchant and surface. So this one asked only for the radical's binding to either of its atoms, and the equation tells what followed.", "how_the_search_began": "at its neighbour", "bonds_to_form": ["Si82–F121"]}, "outcome": "One saddle was found on the path.", "values": [{"quantity": "barrier", "definition": "The energy of the saddle less that of the path's start.", "eV": {"r²SCAN+rVV10": 0.06, "CCSD(T) on a cluster": 0.22, "HSE06-D3(BJ)": 0.19, "rev-vdW-DF2": 0.03, "RPBE": 0.21, "ωB97M-V on a cluster": 0.2}, "agreement": "The slab's 3 methods with dispersion span 0.16 eV.", "zero_point_term_to_add_eV": {"r²SCAN+rVV10": -0.01}}, {"quantity": "saddle's energy from the gas", "definition": "The energy of the saddle less that of the reactants apart. It's negative where the saddle lies below the gas's level.", "eV": {"r²SCAN+rVV10": -0.05, "CCSD(T) on a cluster": 0.21, "HSE06-D3(BJ)": 0.16, "rev-vdW-DF2": -0.24, "RPBE": 0.11, "ωB97M-V on a cluster": 0.18}, "agreement": "The slab's 3 methods with dispersion disagree on the sign, and span 0.40 eV. RPBE, without dispersion, has the opposite sign to r²SCAN+rVV10. CCSD(T) on a cluster has the opposite sign to r²SCAN+rVV10. ωB97M-V on a cluster has the opposite sign to r²SCAN+rVV10.", "zero_point_term_to_add_eV": {"r²SCAN+rVV10": 0.0}}, {"quantity": "reverse barrier", "definition": "The energy of the saddle less that of the path's end.", "eV": {"r²SCAN+rVV10": 2.3, "CCSD(T) on a cluster": null, "HSE06-D3(BJ)": 1.64, "rev-vdW-DF2": 2.26, "RPBE": 1.97, "ωB97M-V on a cluster": null}, "agreement": "The slab's 3 methods with dispersion span 0.66 eV, or 29% of r²SCAN+rVV10's value.", "zero_point_term_to_add_eV": {"r²SCAN+rVV10": -0.03}}, {"quantity": "adsorption energy", "definition": "The energy of the path's start less that of the reactants apart. It's negative where the gas binds, before it reacts. Only places near the reacting sites were searched.", "eV": {"r²SCAN+rVV10": -0.11, "CCSD(T) on a cluster": -0.01, "HSE06-D3(BJ)": -0.03, "rev-vdW-DF2": -0.26, "RPBE": -0.11, "ωB97M-V on a cluster": -0.02}, "agreement": "The slab's 3 methods with dispersion agree on the sign, and span 0.23 eV, or 209% of r²SCAN+rVV10's value. RPBE, without dispersion, has the same sign as r²SCAN+rVV10.", "zero_point_term_to_add_eV": {"r²SCAN+rVV10": 0.01}}, {"quantity": "reaction energy", "definition": "The energy of the path's end less that of the reactants apart. It's negative where the step releases energy. The product is the minimum in which this path ends, and may not be the lowest.", "eV": {"r²SCAN+rVV10": -2.35, "CCSD(T) on a cluster": null, "HSE06-D3(BJ)": -1.47, "rev-vdW-DF2": -2.5, "RPBE": -1.86, "ωB97M-V on a cluster": null}, "agreement": "The slab's 3 methods with dispersion agree on the sign, and span 1.03 eV, or 44% of r²SCAN+rVV10's value. RPBE, without dispersion, has the same sign as r²SCAN+rVV10.", "zero_point_term_to_add_eV": {"r²SCAN+rVV10": 0.04}}], "rate_constants": {"about": "log₁₀ of rates in s⁻¹ over one saddle at one site, by harmonic transition-state theory. Each takes its method's energies, and r²SCAN+rVV10's quantum vibrations of the atoms that the zero-point terms cover, with those under 50 cm⁻¹ raised to that. The spread is that of the methods with dispersion. It isn't the whole error, since tunnelling, other paths, anharmonic motion and the other atoms' entropy are left out. None is given where a barrier is too low for the theory, or from a molecule that the method binds by under 3kT. They haven't been checked against measurements, and aren't rates of growth or etching.", "tables": [{"of": "From the gas over the saddle. It's for a free site and an ideal gas at 1 Torr, and holds while adsorbed molecules mostly desorb again. None is given where they would mostly fill the site.", "rates": [{"celsius": 25, "log10_per_second": {"r²SCAN+rVV10": 5.0, "CCSD(T) on a cluster": 0.6, "HSE06-D3(BJ)": 1.4, "rev-vdW-DF2": null, "RPBE": 2.4, "ωB97M-V on a cluster": 1.0}}, {"celsius": 250, "log10_per_second": {"r²SCAN+rVV10": 4.7, "CCSD(T) on a cluster": 2.2, "HSE06-D3(BJ)": 2.6, "rev-vdW-DF2": null, "RPBE": 3.2, "ωB97M-V on a cluster": 2.4}}, {"celsius": 600, "log10_per_second": {"r²SCAN+rVV10": 4.6, "CCSD(T) on a cluster": 3.1, "HSE06-D3(BJ)": 3.4, "rev-vdW-DF2": null, "RPBE": 3.7, "ωB97M-V on a cluster": 3.3}}]}, {"of": "From the path's start over the saddle. The molecule can desorb instead, so this doesn't rank gases by how readily they react.", "rates": [{"celsius": 25, "log10_per_second": {"r²SCAN+rVV10": 11.0, "CCSD(T) on a cluster": null, "HSE06-D3(BJ)": null, "rev-vdW-DF2": null, "RPBE": 8.4, "ωB97M-V on a cluster": null}}]}, {"of": "Backwards from the path's end over the saddle.", "rates": [{"celsius": 25, "log10_per_second": {"r²SCAN+rVV10": -25.2, "HSE06-D3(BJ)": -14.0, "rev-vdW-DF2": -24.6, "RPBE": -19.7}, "spread_in_decades": 11.2}, {"celsius": 250, "log10_per_second": {"r²SCAN+rVV10": -8.6, "HSE06-D3(BJ)": -2.2, "rev-vdW-DF2": -8.2, "RPBE": -5.4}, "spread_in_decades": 6.4}, {"celsius": 600, "log10_per_second": {"r²SCAN+rVV10": 0.3, "HSE06-D3(BJ)": 4.1, "rev-vdW-DF2": 0.5, "RPBE": 2.2}, "spread_in_decades": 3.8}]}]}, "notes": ["In the potential, 5 of the 5 paths that were found reached the product with no saddle.", "CCSD(T) on a cluster gave no energy for the path's end. A closed shell or a doublet on the cluster can't stand for the slab's spin.", "HSE06-D3(BJ)'s values, and those on a cluster that build on them, are less sure, since the program warned of the path's end (gap may close).", "ωB97M-V on a cluster gave no energy for the path's end. A closed shell or a doublet on the cluster can't stand for the slab's spin."], "states": {"about": "All of these are r²SCAN+rVV10's, unless a key names another method. An atom's number is its place in the cell, and a bonded neighbour is any atom within about 1.3 times the sum of the covalent radii, which at a saddle can be a mere contact. Energies count from the surface before the step, with any arriving gas far away. An imaginary wavenumber is from DFT's curvature along a direction that the optimiser's model gave, so its size is a lower limit. Atoms' moments are Hirshfeld's. A slab's gap and edges are those of the whole thin slab at its k-points, surface states and underside included, so they aren't the material's own. The dipole is the whole cell's, and is positive where its positive end is on top.", "in_order": [{"state": "the surface before the step", "is": "a minimum", "bonded_neighbours_Å": {"Si82": "C94 1.88, C85 1.88, C96 1.88, C70 1.89"}, "bader_charges_e": {"Si82": 2.88}, "gap_eV": {"r²SCAN+rVV10": 2.13, "HSE06-D3(BJ)": 2.84}, "band_edges_from_the_vacuum_eV": {"r²SCAN+rVV10": {"highest_filled": -7.73, "lowest_empty": -5.61}, "HSE06-D3(BJ)": {"highest_filled": -8.42, "lowest_empty": -5.58}}, "dipole_e_Å": -1.22}, {"state": "the arriving gas", "is": "an atom of F", "bonded_neighbours_Å": {"F121": "none"}, "bader_charges_e": {"F121": 0.0}, "moments_muB": {"molecule": 1.0, "F121": 1.0}}, {"state": "the path's start", "is": "a minimum", "energy_eV": -0.11, "lengths_Å": {"Si82–F121": 4.0}, "bonded_neighbours_Å": {"Si82": "C85 1.88, C96 1.88, C94 1.88, C70 1.90", "F121": "none"}, "bader_charges_e": {"Si82": 2.88, "F121": -0.07}, "moments_muB": {"cell": 1.0, "F121": 0.92}, "gap_eV": {"r²SCAN+rVV10": 0.2, "HSE06-D3(BJ)": 1.52}, "dipole_e_Å": -1.33}, {"state": "the saddle", "is": "a saddle", "energy_eV": -0.05, "lengths_Å": {"Si82–F121": 3.26}, "imaginary_wavenumber_per_cm": 81, "bonded_neighbours_Å": {"Si82": "C96 1.88, C85 1.88, C94 1.89, C70 1.94", "F121": "none"}, "bader_charges_e": {"Si82": 2.85, "F121": -0.14}, "moments_muB": {"cell": 1.0, "F121": 0.82}, "gap_eV": {"r²SCAN+rVV10": 0.47, "HSE06-D3(BJ)": 1.62}, "dipole_e_Å": -1.36}, {"state": "the path's end", "is": "a minimum", "energy_eV": -2.35, "lengths_Å": {"Si82–F121": 1.59}, "bonded_neighbours_Å": {"Si82": "F121 1.59, C96 1.89, C85 1.90, C94 1.91", "F121": "Si82 1.59"}, "bader_charges_e": {"Si82": 2.97, "F121": -0.83}, "moments_muB": {"cell": 1.0}, "gap_eV": {"r²SCAN+rVV10": 0.15, "HSE06-D3(BJ)": 0.5}, "dipole_e_Å": -1.1, "other_bonds_since_the_reactants": "C70–Si82 parted"}]}, "structures": {"about": "Positions in Å of the reacting groups and the atoms that hold them, with the vacuum along +z. The minima and saddles are r²SCAN+rVV10's. The slab is periodic in its plane, so two bonded atoms may be printed a cell apart.", "the path's start": "C70 7.10 3.07 13.16; Si82 7.10 3.07 15.05; C85 7.99 4.61 15.66; C94 5.32 3.07 15.66; C96 7.99 1.53 15.66; F121 6.61 3.07 19.02", "the saddle": "C70 7.10 3.08 13.21; Si82 7.10 3.08 15.15; C85 8.01 4.64 15.67; C94 5.28 3.07 15.67; C96 8.00 1.52 15.68; F121 6.67 3.37 18.37", "the path's end": "C70 7.10 3.08 13.19; Si82 7.11 3.07 16.12; C85 8.04 4.70 15.82; C94 5.22 3.08 15.82; C96 8.04 1.46 15.82; F121 7.10 3.07 17.71"}, "notes_on_the_results": {"doubts": ["It ends on a hexagonally stacked bilayer, which is one of this polytype's two sorts of terrace.", "By the path's end, C70–Si82 parted too. The search didn't ask for that, and the energies include it."]}, "run_times": ["r²SCAN+rVV10 relaxation, with the learned potential PET-MAD choosing the steps, 8 runs (120 to 121 atoms): 33 to 1,377 s each on 16 vCPUs (AMD EPYC, Intel Xeon, Intel Xeon 6975P-C).", "r²SCAN+rVV10 single point, with a search for lower electronic states, 11 runs (120 to 121 atoms): 50 to 245 s each on 16 vCPUs (AMD EPYC, AMD EPYC 9755, Intel Xeon).", "search for the step's paths with the learned potential PET-MAD and D3(BJ), 2 runs (121 atoms): 2,788 to 4,658 s each on 16 vCPUs (AMD EPYC, Intel Xeon).", "starts for a second search with the learned potential PET-MAD and D3(BJ), 2 runs (121 atoms): 233 s each on 8 vCPUs (AMD EPYC).", "searches for saddles and their ends with a learned potential, and not DFT, 2 runs (121 atoms): 57 to 190 s each on one shared H100.", "single points on a second search's paths with the learned potential PET-MAD and D3(BJ), 2 runs (121 atoms): 41 to 43 s each on 4 vCPUs (AMD EPYC, Intel Xeon).", "r²SCAN+rVV10 relaxation of a molecule in the DFT code, with the learned potential PET-MAD choosing the steps (1 atoms): 19 s on 8 vCPUs (AMD EPYC).", "r²SCAN+rVV10 single point of a molecule in the DFT code, with a search for lower electronic states (1 atoms): 22 s on 8 vCPUs (AMD EPYC).", "r²SCAN+rVV10 search for saddles and their ends in the DFT code, with the learned potential PET-MAD choosing the steps, 2 runs (121 atoms): 1,904 to 2,456 s each on 16 vCPUs (AMD EPYC, Intel Xeon).", "search for the lowest product with the learned potential PET-MAD and D3(BJ) (121 atoms): 298 s on 16 vCPUs (AMD EPYC).", "rev-vdW-DF2 single point of a molecule in the DFT code, with a search for lower electronic states (1 atoms): 17 s on 8 vCPUs (AMD EPYC).", "RPBE single point of a molecule in the DFT code, with a search for lower electronic states (1 atoms): 8 s on 8 vCPUs (AMD EPYC).", "HSE06-D3(BJ) single point of a molecule in the DFT code, with a search for lower electronic states (1 atoms): 10 s on 8 vCPUs (AMD EPYC).", "rev-vdW-DF2 single point, with a search for lower electronic states, 4 runs (120 to 121 atoms): 54 to 138 s each on 16 vCPUs (AMD EPYC 9755, Intel Xeon).", "RPBE single point, with a search for lower electronic states, 4 runs (120 to 121 atoms): 27 to 85 s each on 16 vCPUs (AMD EPYC, AMD EPYC 9755, Intel Xeon).", "HSE06-D3(BJ) single point, with a search for lower electronic states, 2 runs (120 atoms): 283 to 370 s each on 16 vCPUs (Intel Xeon).", "HSE06-D3(BJ) single point, with a search for lower electronic states, 2 runs (121 atoms): 12 to 17 s each on one H100.", "r²SCAN+rVV10 force constants by finite differences in the DFT code, 7 runs (120 to 121 atoms): 151 to 1,357 s each on 16 vCPUs (AMD EPYC, AMD EPYC 9755, Intel Xeon).", "r²SCAN+rVV10 force constants by finite differences in the DFT code (1 atoms): 24 s on 8 vCPUs (AMD EPYC).", "rev-vdW-DF2 single points on 3 structures in the DFT code, with a search for lower electronic states (121 atoms): 359 s on 16 vCPUs (Intel Xeon).", "RPBE single points on 3 structures in the DFT code, with a search for lower electronic states (121 atoms): 153 s on 16 vCPUs (AMD EPYC 9755).", "HSE06-D3(BJ) single points on 3 structures in the DFT code, with a search for lower electronic states (121 atoms): 53 s on one H100.", "single points of a molecule or a capped cluster in HSE06-D3(BJ), ωB97M-V, r²SCAN+rVV10, in a triple-zeta basis, in the DFT code, 4 runs (1 to 27 atoms): 3 to 1,518 s each on 8 vCPUs (AMD EPYC, Intel Xeon).", "CCSD(T) of a molecule or a capped cluster in a triple-zeta basis, with MP2 in a quadruple-zeta one, in the DFT code, 3 runs (26 to 27 atoms): 218 to 8,547 s each on 16 vCPUs (AMD EPYC, Intel Xeon).", "CCSD(T) of a molecule or a capped cluster in a triple-zeta basis, with MP2 in a quadruple-zeta one, in the DFT code (1 atoms): 5 s on 8 vCPUs (AMD EPYC).", "search for open lines to the bond with the learned potential PET-MAD and D3(BJ) (121 atoms): 952 s on 16 vCPUs (Intel Xeon).", "r²SCAN+rVV10 search for a direct attack in the DFT code, with the learned potential PET-MAD choosing the steps, 8 runs (121 atoms): 780 to 4,879 s each on 16 vCPUs (AMD EPYC, Intel Xeon).", "search for an intact product with the learned potential PET-MAD and D3(BJ) (121 atoms): 299 s on 16 vCPUs (Intel Xeon)."]}